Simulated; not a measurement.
{"formula": "InSe", "space_group": "C2/m", "property": "point defect", "of": {"defect": "In vacancy"}, "method": {"name": "r²SCAN+rVV10 supercell at one k-point, searched from several starting structures in PBEsol, corrected for its size, and set against HSE06's band edges", "program": "VASP 6.6.1, with our DFT code for the band edges and the permittivity, and pydefect 0.10.1 for the correction", "known_error": "This sort of defect wasn't checked systematically, but donors' levels deeper than 0.1 eV were 0.4 eV from measured ones on average, and anion vacancies' 0.6 eV; formation energies were 0.5 eV off for Schottky and Frenkel pairs, nearly all in halides, and a like calculation of neutral oxygen vacancies was 0.8 eV off."}, "notes": ["Charges from +3 to −3 were calculated, in a supercell of 48 atoms whose images lie 11.1 Å apart. There, at one mean-value k-point, away from Γ, VASP relaxed 22 defect structures with PBEsol, and then, with r²SCAN+rVV10, the best at each charge that the defect held. A relaxation stops, often at its first step in the second functional, once it is predicted to gain under 4 meV more in the first or 8 meV in the second, and that gain is counted. One that runs out of steps may have up to 50 meV left. The size correction (after Kumagai and Oba) uses a static permittivity of 11 to 20 by axis.", "Two or more of the vacancy's holes can bond the anions around it in many ways, and the search began from few of those. In our tests on cations' vacancies a wider one lowered some states by over 1 eV, and changed the stable charges of 25 of 38, mostly by adding a positive one low in the gap. So at the charges that hold that many holes the energy may be too high, and a stable charge or a level may be missing or wrong.", "The remaining notes are on the crystal's structure and ground state.", "The gap in r²SCAN+rVV10 is typically 20 to 30% too narrow, by our tests."], "caution": "Some of these results are doubtful; see the notes after them.", "values": {"host_band_gap_eV": 1.58, "stable_charges": [3, 1, 0, -1, -2, -3], "further_charges_may_be_stable": true, "transition_levels": [{"charges": "+3/+1", "above_valence_band_eV": 0.05, "below_conduction_band_eV": 1.53}, {"charges": "+1/0", "above_valence_band_eV": 0.32, "below_conduction_band_eV": 1.25}, {"charges": "0/-1", "above_valence_band_eV": 0.36, "below_conduction_band_eV": 1.22}, {"charges": "-1/-2", "above_valence_band_eV": 0.62, "below_conduction_band_eV": 0.95}, {"charges": "-2/-3", "above_valence_band_eV": 0.99, "below_conduction_band_eV": 0.59}], "formation_energy_with_fermi_level_at_valence_band_top_eV": {"+3": 2.53, "+2": 3.03, "+1": 2.64, "0": 2.96, "-1": 3.32, "-2": 3.94, "-3": 4.93}, "formation_energy_with_fermi_level_in_mid_gap_eV": 2.36, "growth_for_these_energies": {"favours_the_defect": "most", "chemical_potentials_from_elements_at_0_K_eV": {"In": -0.5}, "in_equilibrium_with": ["solid In₂Se₃ from the Materials Project"]}, "opposite_growth": {"chemical_potentials_from_elements_at_0_K_eV": {"In": -0.02}, "in_equilibrium_with": ["solid In₄Se₃ from the Materials Project"], "adds_to_formation_energy_eV": 0.48}, "unpaired_electrons": {"+3": 0, "+1": 0, "0": 1, "-1": 0, "-2": 1, "-3": 0}, "capture_of_a_carrier": {"charge_before": -1, "captures": "electron", "zero_phonon_line_eV": 0.95, "relaxation_energy_eV": 0.62, "mean_phonon_energy_meV": 15, "huang_rhys_factor": 41.3, "classical_barrier_to_nonradiative_capture_eV": 0.04, "emission_peak_if_radiative_eV": null, "emission_width_at_300_K_eV": null}}, "structure": {"cell": {"a": 11.752, "b": 4.106, "c": 4.711, "beta": 110.35}, "sites": [["In", "4i", 0.1131, 0, 0.4644], ["Se", "4i", 0.3424, 0, 0.8506]], "relaxed_in": "r²SCAN+rVV10", "starting_structure": "a calculated one from the Materials Project"}, "ground_state": {"method": "r²SCAN+rVV10", "program": "our DFT code", "energy_above_hull_meV_per_atom": 14, "magnetic_order": "none"}, "notes_on_the_results": {"notes": ["Aligned by the mean electrostatic potential, HSE06's valence-band top lies 0.17 eV below r²SCAN+rVV10's, and its conduction-band bottom 0.15 eV above r²SCAN+rVV10's, whose gap is 1.26 eV with the supercell's settings. Unless it is said below, a deep level stays put while those edges move, so its depth changes by that edge's shift.", "The level (+3/+1) takes more than one electron at once (negative U), and there the charge +2 lies 0.45 eV higher.", "At a charge of +1, its 3 nearest Se (at first 2.68 Å away) move by up to 0.5 Å outwards, and its nearest In (at first 2.79 Å away) moves about 0.35 Å outwards. At a charge of 0, with one unpaired electron and 45% of the atoms' spin on one In, its 3 nearest Se (at first 2.68 Å away) move by up to 0.5 Å outwards, and its nearest In (at first 2.79 Å away) moves about 0.05 Å inwards. At a charge of +3, one Se atom nearby moves 2.0 Å towards the site, and then has 2 Se at 2.42 to 2.87 Å and 1 In at 2.64 Å, while one other Se atom moves 1.5 Å towards the site. At a charge of −1, its 3 nearest Se (at first 2.68 Å away) move about 0.1 Å outwards, and its nearest In (at first 2.79 Å away) moves about 0.55 Å outwards. At a charge of −2, with one unpaired electron and 45% of the atoms' spin on one In, its 3 nearest Se (at first 2.68 Å away) move about 0.1 Å outwards, and its nearest In (at first 2.79 Å away) moves by under 0.05 Å on average.", "At a charge of −1 the defect can capture an electron from the conduction-band bottom, which frees 0.95 eV. The atoms then move, by 7.6 amu^½ Å in mass-weighted distance, and give 0.62 eV to phonons, so the emission peaks at 0.33 eV. Of that relaxation, 0.09 eV is the correction for the cell's size, mostly for the ions' polarisation beyond it. The motion and its forces are only those within the cell. By the forces that set off that motion, the phonons' mean energy is 15 meV, and so the Huang–Rhys factor is 41. That makes the band 0.23 eV wide at half its height in the cold, and 0.43 eV at 300 K. The two states' parabolas cross 0.04 eV up, which is the classical barrier to capture without light. Any error in HSE06's gap passes into these energies. Stiff modes rule the phonons' mean energy, so the Huang–Rhys factor is a lower bound. By these energies so much of what the capture frees goes to phonons that it would hardly give light, so its peak and width are only for information. In our tests in GaN, this method's emission peaks were 0.15 to 0.9 eV too low.", "At a charge of +3 at least one starting structure didn't settle, or rearranged the whole cell, and is left out. That near the valence-band top, and at so high a charge, (+3/+1) may not lie in the gap at all, given the error of the correction for the cell's size. Not every starting structure settled in the search for a distortion that traps a hole at a charge of −1, so a lower state at a charge of 0 may have been missed.", "The size correction reaches 1.7 eV, so the energy at a charge of −3 is less sure. The level (+3/+1) lies inside r²SCAN's own valence band, and would leave the gap if it moved with that edge to HSE06's. The charge 0 is stable by only 0.02 eV, which is within this method's error, so it may not be stable at all. Its structure at a charge of −3 isn't described here, and may differ by bonds that are broken or made. Only the nearest neighbours are listed, so longer bonds may be left out.", "The remaining notes are on the crystal's structure and ground state.", "The crystal lies 14 meV per atom above another structure of this formula, one from the Materials Project in space group R3m."]}, "run_times": {"this_property": ["Our DFT code, r²SCAN single point, 2 runs (4 atoms): 6 s (100 k-points) and 10 s (360 k-points) on 4 vCPUs (AMD EPYC).", "Our DFT code, r²SCAN single point with band energies, 5 runs (4 atoms): from 6 s (100 k-points, bands at 11 k-points) to 10 s (100 k-points, bands at 156 k-points) on 4 vCPUs (AMD EPYC), summing to 38 s.", "Our DFT code, HSE06 single point with band energies (4 atoms, 147 k-points, bands at 8 k-points): 80 s on 16 vCPUs (AMD EPYC).", "Our DFT code, r²SCAN DFPT Γ-point phonons, permittivity and Born charges with their ground state (4 atoms, 147 k-points, 784-point k-mesh for the density and further k-points of its own for the field's response): 34 s on 16 vCPUs (AMD EPYC).", "pydefect, finite-size charge corrections, 36 runs: 2 to 5 s each on 4 vCPUs, summing to 1.9 min.", "Its runs, timed or not, include those on the perfect crystal, and any on an element, but not those behind its hull of competing phases."]}}